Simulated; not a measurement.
{"formula": "Sr2TiTaO6", "space_group": "P-1", "property": "electric field gradients and quadrupole couplings", "method": {"name": "r²SCAN+U (U = 1.4 eV on Ti)", "program": "dft", "known_error": "In our tests on 74 crystals, none a known magnet or with a U, 83 quadrupole couplings lay typically 10% from the measured ones, but small ones can be far off, and in four salts with nearly degenerate d orbitals Fe's Mössbauer splittings were mostly 1.6 to 3 times too large."}, "notes": ["The gradients are for atoms at rest. Vzz is the tensor's principal value of largest size. A coupling is the size of eQVzz/h, for the isotope's tabulated quadrupole moment Q (Stone, IAEA, INDC(NDS)-0833, 2021). A site's number counts its element's sites in the structure's order.", "Spin–orbit coupling is left out, which can move the gradients at and beside Ta. In our tests it moved some heavy elements' by next to nothing, and Bi's in Bi₂Se₃ by over half.", "The gradients are those of the magnetic state, whose order, uneven filling of the orbitals or slight distortion can give a site a gradient or an asymmetry that the structure's symmetry forbids. Where it makes a site's atoms differ, the largest is given. An NQR line leaves out the hyperfine field of that order, which would split it.", "The remaining notes are on the crystal's structure and ground state.", "r²SCAN+U can choose the wrong magnetic order, or give one to a crystal that really has none.", "A U can give moments to a compound with one d electron that really has none, as it does the metal SrVO₃, and VO₂, whose ions really pair.", "With a U, an order of the d orbitals can distort a crystal far more than it really does."], "caution": "Some of these results are doubtful; see the notes after them.", "structure": {"cell": {"a": 5.579, "b": 5.627, "c": 5.638, "alpha": 119.51, "beta": 90.93, "gamma": 118.82}, "sites": [["Sr", "2i", 0.252, 0.5034, 0.7491], ["Ti", "1a", 0, 0, 0], ["Ta", "1f", 0.5, 0, 0.5], ["O", "2i", 0.1977, 0.9722, 0.2742], ["O", "2i", 0.2652, 0.5108, 0.2784], ["O", "2i", 0.2997, 0.0144, 0.7887]], "relaxed_in": "r²SCAN+U (U = 1.4 eV on Ti)", "starting_structure": "a calculated one from the Alexandria database"}, "values": {"sites": {"Sr": {"Vzz_1e21_V_per_m2": -3.16, "asymmetry": 0.13, "isotope": "87Sr", "quadrupole_coupling_size_MHz": 23.3, "highest_NQR_line_MHz": 3.88}, "Ti": {"Vzz_1e21_V_per_m2": 5.91, "asymmetry": 0.29, "Vzz_axis": "at 25° to its shortest bond (to O)", "isotope": "49Ti", "quadrupole_coupling_size_MHz": 35.3, "highest_NQR_line_MHz": 7.5}, "Ta": {"Vzz_1e21_V_per_m2": 6.28, "asymmetry": 0.47, "isotope": "181Ta", "quadrupole_coupling_size_MHz": 482, "highest_NQR_line_MHz": 101}, "O1": {"Vzz_1e21_V_per_m2": 0.95, "asymmetry": 0.7, "isotope": "17O", "quadrupole_coupling_size_MHz": 0.591, "highest_NQR_line_MHz": 0.164}, "O2": {"Vzz_1e21_V_per_m2": 0.89, "asymmetry": 0.98, "isotope": "17O", "quadrupole_coupling_size_MHz": 0.548, "highest_NQR_line_MHz": 0.146}, "O3": {"Vzz_1e21_V_per_m2": 1.03, "asymmetry": 0.75, "isotope": "17O", "quadrupole_coupling_size_MHz": 0.64, "highest_NQR_line_MHz": 0.176}}}, "ground_state": {"method": "r²SCAN+U", "program": "dft", "energy_above_hull_meV_per_atom": 0, "magnetic_order": "antiferromagnetic"}, "notes_on_the_results": {"notes": ["Where the asymmetry is near 1, Vzz's sign and axis say little.", "The remaining notes are on the crystal's structure and ground state.", "The crystal's relaxation began in space group Fm-3m with 10 atoms in the primitive cell, and didn't keep that symmetry.", "The electrons with a U may settle in several states, and this is the lowest that a search found in this cell."]}, "run_times": {"this_property": ["r²SCAN+U single point with electric field gradients (20 atoms, 150 k-points, spin-polarised): 54 s on 16 vCPUs (AMD EPYC)."]}}